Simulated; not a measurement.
{"formula": "YMn2AlO2(BO3)2", "space_group": "Pc", "property": "refractive index and optical absorption", "method": {"name": "r²SCAN+U by independent particles, moved to HSE06's gap, without excitons, local fields, phonons or spin–orbit coupling", "program": "dft", "known_error": "We have no test on magnets, and in our tests on 54 other crystals with direct gaps over 1.2 eV, it missed the refractive index measured below the gap by 3% on average."}, "notes": ["In a magnet one shift for all transitions is crude, and those within an ion's own shell, which colour many such crystals, are missing.", "The onsets share the error of HSE06's gap. We have no test on such salts of divalent manganese, and in our tests on ten ionic halides without moments, to which it gave 4 to 6 eV, HSE06 was 1.1 to 2.6 eV narrower than the measured band gap.", "The remaining notes are on the crystal's structure and ground state.", "In our tests on oxides of divalent Mn or Ni, the gap in r²SCAN with a U was mostly too narrow, by up to 1.8 eV.", "r²SCAN+U can choose the wrong magnetic order, or give one to a crystal that really has none."], "values": {"refractive_index_at_long_wavelengths": 1.78, "electronic_permittivity": 3.18, "refractive_index_at_589_nm": 1.81, "refractive_index_at_589_nm_by_polarisation": {"at 4° from a": 1.78, "nearly perpendicular to the ab plane": 1.81, "along b": 1.83}, "birefringence_at_long_wavelengths": 0.041, "birefringence_at_589_nm": 0.044, "abbe_number": 52, "onset_of_direct_absorption_at_1_per_μm_eV": 5.17, "onset_above_band_gap_eV": 1.0, "onset_of_direct_absorption_at_10_per_μm_eV": 6.62, "direct_absorption_at_589_nm_per_μm": 0, "efficiency_of_an_ideal_solar_cell_0.5_μm_thick_by_direct_absorption_percent": 0.0}, "structure": {"cell": {"a": 3.327, "b": 9.801, "c": 9.854, "beta": 109.53}, "sites": [["Y", "2a", 0, 0.1423, 0], ["Mn", "2a", 0.2496, 0.351, 0.7603], ["Mn", "2a", 0.4121, 0.1703, 0.4029], ["Al", "2a", 0.696, 0.3692, 0.1635], ["B", "2a", 0.7157, 0.0631, 0.715], ["B", "2a", 0.8731, 0.4184, 0.4607], ["O", "2a", 0.2206, 0.2799, 0.2042], ["O", "2a", 0.4816, 0.2845, 0.9839], ["O", "2a", 0.5765, 0.0143, 0.5765], ["O", "2a", 0.7416, 0.1998, 0.7512], ["O", "2a", 0.7665, 0.4829, 0.3273], ["O", "2a", 0.84, 0.0278, 0.3278], ["O", "2a", 0.8663, 0.4806, 0.5855], ["O", "2a", 0.9913, 0.2844, 0.4755]], "relaxed_in": "r²SCAN+U (U = 1.7 eV on Mn)", "starting_structure": "a calculated one from the Materials Project"}, "ground_state": {"method": "r²SCAN+U", "program": "dft", "energy_above_hull_meV_per_atom": 67, "magnetic_order": "antiferromagnetic"}, "notes_on_the_results": {"notes": ["Every transition is moved up by 0.99 eV, which makes the least direct gap 4.26 eV, as in HSE06. The band gap in HSE06 is 4.17 eV, and without phonons nothing is absorbed between the two.", "The transition across r²SCAN+U's least direct gap is weak: its Kane energy 2|p|²/m is 0.02 eV, as a mean over polarisations. No transition at that point up to 3.0 eV higher has a mean Kane energy of 1 eV.", "Direct absorption that is under 1 per μm, but can still matter in a thick piece, begins at the least direct gap of 4.26 eV.", "Some polarisation reaches 1 per μm at 4.92 eV, and at 5.28 eV all of them do, a spread of 0.36 eV. The first polarisation lies at 6° from a and the last along c, 79° apart. In between, the strongest absorption falls back to 1.2 per μm, at 5.16 eV."]}, "run_times": {"this_property": ["HSE06 single point with band energies (56 atoms, 12 k-points, bands at 6 k-points, spin-polarised): 67 s on 32 vCPUs (AMD EPYC).", "r²SCAN+U single point with independent-particle optics (56 atoms, 72 k-points, 398 bands, k·p interpolation between the k-points, spin-polarised): 5.7 min on 16 vCPUs (AMD EPYC).", "r²SCAN+U single point with independent-particle optics (56 atoms, 72 k-points, 1 k-point for the optics, 141 empty bands, spin-polarised): 2.5 min on 16 vCPUs (AMD EPYC).", "Together these used 2.8 vCPU-hours."]}}